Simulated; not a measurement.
{"formula": "Cs3MoF8", "space_group": "I-42m", "property": "effective masses", "method": {"name": "r²SCAN+U without spin–orbit coupling or phonons, as the bare bands' conductivity masses, averaged over each edge's carriers at 300 K", "program": "The DFT code and BoltzTraP2 26.3.1"}, "notes": ["A carrier's mass is the harmonic mean over directions.", "The distance to the next band is the least at one k-point, among the states within 0.1 eV of the edge.", "A density-of-states mass is that of one band with both spins which would hold as many carriers.", "The moments are held in their order, which a real crystal may have lost at 300 K. Another order, even of nearly the same energy, can halve or double a heavy mass.", "Values are capped at 50 mₑ. A heavier mass is only rough, and the interpolation's noise can make it far too light.", "These masses can depend strongly on the U, and with the same U two codes differed by a quarter in one of our tests. Real carriers in such a crystal may hop as small polarons, which are left out.", "Coordinates of k are in the reciprocal axes of the conventional cell.", "The remaining notes are on the crystal's structure and ground state.", "The gap in r²SCAN+U may be too narrow, but a U on Mo or W can also open a gap in a crystal that is really a metal.", "r²SCAN+U can choose the wrong magnetic order, or give one to a crystal that really has none.", "A U can give moments to a compound with one d electron that really has none, as it does the metal SrVO₃, and VO₂, whose ions really pair."], "caution": "Some of these results are doubtful; see the notes after them.", "structure": {"cell": {"a": 7.113, "c": 9.076}, "sites": [["Cs", "2a", 0, 0, 0], ["Cs", "4d", 0, 0.5, 0.25], ["Mo", "2b", 0, 0, 0.5], ["F", "8i", 0.1159, 0.1159, 0.3223], ["F", "8i", 0.1919, 0.1919, 0.5654]], "relaxed_in": "r²SCAN+U (U = 2.7 eV on Mo)", "starting_structure": "a calculated one from the Alexandria database"}, "values": {"electron_mass_mₑ": 3.8, "electron_masses_by_direction_mₑ": {"in the ab plane": 4.3, "along c": 3.1}, "electron_density_of_states_mass_mₑ": 2.2, "effective_density_of_conduction_states_at_300_K_per_cm3": 8.2e+19, "conduction_bottom_at": "zone-boundary point k = (0, 0, 1)", "distance_to_the_next_conduction_band_of_its_spin_eV": 0.64, "distance_to_the_conduction_bottom_of_the_other_spin_eV": 0.42, "hole_mass_mₑ": 30, "hole_masses_by_direction_mₑ": {"in the ab plane": 24, "along c": "over 50"}, "hole_density_of_states_mass_mₑ": 15, "effective_density_of_valence_states_at_300_K_per_cm3": 1.5e+21, "valence_top_at": "zone-boundary point k = (0.5, 0.5, 0.5)", "distance_to_the_next_valence_band_of_its_spin_eV": 1.49, "distance_to_the_valence_top_of_the_other_spin_eV": 1.57}, "ground_state": {"method": "r²SCAN+U", "program": "dft", "energy_above_hull_meV_per_atom": 10, "magnetic_order": "ferromagnetic", "kind_of_order_is_decided_in_this_method": false}, "notes_on_the_results": {"notes": ["Holes, whose edge lies at the zone-boundary point k = (0.5, 0.5, 0.5): 23.7 mₑ in the ab plane and 59 along c, with a harmonic mean of 29.6. Their density-of-states mass, that of one band with both spins which would hold as many carriers as all their valleys do, is 15.3 mₑ. At the edge's own wavevector, the next band of its spin lies 1.62 eV lower. Among the states within 0.1 eV of the edge, that vertical distance falls to about 1.49 eV. The other spin's edge lies about 1.57 eV lower.", "HSE06 puts the conduction bottom in the other spin, so the electrons' masses may differ from these.", "The remaining notes are on the crystal's structure and ground state.", "The crystal lies 10 meV per atom above another structure of this formula, one built by analogy with a form of K₃TaF₈, in space group Cmc2_1.", "The magnetic order is undecided, since the lowest states are too close to rank with confidence.", "The gap depends on the order: in r²SCAN+U and on the same k-points, another state, with opposed spins and no net moment, has a gap that is 0.13 eV wider."], "on_the_method": {"known_error": "We have no test on magnets or on bands as narrow as its electrons' and holes', whose masses depend strongly on the functional and the U, and whose real carriers often hop as small polarons."}}, "run_times": {"this_property": ["r²SCAN+U single point with band energies, 4 runs (12 atoms, 192 k-points, spin-polarised): from 9 s (bands at 30 k-points) to 66 s (bands at 320 k-points) on 16 vCPUs, summing to 2.6 min.", "r²SCAN+U single point with band energies (12 atoms, 192 k-points, bands at 1 k-point, spin-polarised): 33 s on 4 vCPUs (AMD EPYC).", "BoltzTraP2, band interpolation and Boltzmann transport (12 atoms, 3 bands, 123 irreducible k-points): 3 s on 4 vCPUs (AMD EPYC).", "Together these used 43 vCPU-minutes."]}}